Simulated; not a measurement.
{"formula": "Ni3Sn2S2", "space_group": "R-3m", "property": "electron–phonon coupling and superconductivity", "method": {"name": "Harmonic phonons and their coupling to the electrons by linear response in r²SCAN, without spin–orbit coupling, and then the isotropic Eliashberg equations, with an assumed μ* of 0.13, the conventional value (arXiv:cond-mat/9604124), which we take at the phonons' root mean square energy", "program": "dft", "known_error": "In our tests on 39 superconductors it gave 0.3 to 5.5 times the measured transition temperature, and typically 1.3 times, on 20 its λ was typically 1.5 times the value inferred from experiment, and a few metals that hardly superconduct, or don't, got transitions of up to 12 K."}, "notes": ["The mesh of phonons stands for a supercell 13 Å wide. The electrons' smearing of 0.4 eV, with which the phonons were calculated, can hide a weak charge-density wave. For the sums over the Fermi surface, the phonons and their coupling were interpolated onto a much denser mesh.", "In our test, V and two compounds of Ni got three to five times their measured transitions, and other crystals that are rich in V, Cr or Ni may too.", "A transition temperature of zero means that none was found down to 0.1 K.", "Our own script gets the gap at 0 K, which is Δ and not 2Δ, from the isotropic transition by Mitrović's fit, the coherence length from that gap, and the penetration depth from λ and the plasma energy, as means over directions for a crystal without defects."], "caution": "Some of these results are doubtful; see the notes after them.", "structure": {"cell": {"a": 5.503, "c": 13.048}, "sites": [["Ni", "9d", 0.5, 0, 0.5], ["Sn", "3a", 0, 0, 0], ["Sn", "3b", 0, 0, 0.5], ["S", "6c", 0, 0, 0.2794]], "relaxed_in": "r²SCAN", "starting_structure": "a measured one from the Crystallography Open Database"}, "values": {"electron_phonon_coupling_lambda": 0.38, "lambda_by_the_element_that_moves": {"Ni": 0.18, "Sn": 0.13, "S": 0.06}, "three_lowest_branches_share_of_lambda_percent": 21, "most_strongly_coupled_share_of_the_zone_that_gives_half_of_lambda_percent": 45, "superconducting_temperature_K": 0.17, "superconducting_temperature_at_other_mu_star_K": {"0.10": 0.44, "0.16": 0}, "superconducting_temperature_anisotropic_K": 0.19, "superconducting_temperature_by_mcmillans_formula_K": 0.19, "superconducting_temperature_by_allen_and_dynes_formula_K": 0.19, "superconducting_gap_meV": 0.026, "london_penetration_depth_nm": 69, "coherence_length_nm": 2500, "sommerfeld_coefficient_with_phonon_enhancement_mJ_per_K2_per_mol_of_formula_units": 9.2, "states_of_both_spins_at_fermi_level_per_eV_per_atom": 0.41, "plasma_energy_eV": 3.3, "root_mean_square_fermi_speed_1e6_m_per_s": 0.41, "coupling_weighted_logarithmic_mean_phonon_energy_meV": 14, "coupling_weighted_root_mean_square_phonon_energy_meV": 19, "lambda_times_mean_square_phonon_energy_meV2": 140, "phonon_energy_below_which_half_of_lambda_lies_meV": 14, "highest_phonon_energy_meV": 49}, "measured": ["The measured resistivity is 40 μΩ cm, at 300 K, by electrical transport measurement, on a hot-pressed polycrystal (Mangelis et al., Journal of Solid State Chemistry, 2017).", "A measured resistivity includes scattering by defects, and in a magnet by spins."], "ground_state": {"method": "r²SCAN", "program": "dft", "energy_above_hull_meV_per_atom": 1, "magnetic_order": "none"}, "notes_on_the_results": {"notes": ["The anisotropic transition temperature is from equations that let the gap vary over the Fermi surface, and follow the density of states away from the Fermi level. At a quarter of that temperature, the middle 90% of the states at the Fermi level have gaps of 0.020 to 0.036 meV, a spread of 60% of their mean. With a transition under 1 K, that spread is unsure, and isn't among the values.", "With an eighth of the points on the mesh for the Fermi surface, λ comes out within 1%, and the transition within 0.1 K. The full mesh's density of states is within 3% of the converged one. The phonons' own mesh wasn't refined. At q = (0, 0, 1.5) and q = (0.5, 0, 0.5) in the reciprocal axes of the cell that is given, where a distortion would double the primitive cell, the phonons are merely interpolated, so an instability there could be missed."]}, "run_times": {"this_property": ["r²SCAN single point, 2 runs (7 atoms): 6 s (80 k-points) and 7 s (9×9×9 k-mesh) on 4 vCPUs (AMD EPYC).", "r²SCAN relaxation (7 atoms, 7×7×7 k-mesh, 3 steps): 12 s on 4 vCPUs (AMD EPYC).", "r²SCAN DFPT electron–phonon coupling with its ground state, Boltzmann resistivity and Eliashberg equations (7 atoms, 432 k-points, 16-point q-mesh, 8,192-point fine k- and q-mesh): 28 min on 60 vCPUs (Intel Xeon).", "Together these used 28 vCPU-hours."]}}